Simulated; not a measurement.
{"formula": "CaAl12O19", "space_group": "P6_3mc", "property": "Pockels effect", "method": {"name": "r²SCAN perturbation theory for χ⁽²⁾, the Raman tensors, the Born charges and the vibrations at Γ, in a clamped cell at 0 K and at low optical frequency", "program": "The DFT code, with our own scripts for combining those by Veithen, Gonze and Ghosez's formula", "known_error": "In our tests on ten bulk crystals with gaps over 1.5 eV in r²SCAN, a main entry was typically 16% from the measured one and 0.6 to 1.3 times it, but three or four times off against films of AlN and GaN, and other entries were rougher."}, "notes": ["r is in Voigt's notation, with x along a and z along c. Symmetry gives the entries that aren't listed, and all change sign in the inverted crystal.", "Each largest value is over all polarisations of the light and directions of the field. The field's sense, which isn't given, is the one that makes r positive, and its parts' signs follow that.", "A field E changes the refractive index n by −n³rE/2.", "The remaining notes are on the crystal's structure and ground state.", "The gap in r²SCAN is typically 20 to 30% too narrow, by our tests."], "structure": {"cell": {"a": 5.557, "c": 21.905}, "sites": [["Ca", "2b", "1/3", "2/3", 0.0007], ["Al", "2a", 0, 0, 0.0143], ["Al", "2a", 0, 0, 0.2553], ["Al", "2b", "1/3", "2/3", 0.2832], ["Al", "2b", "1/3", "2/3", 0.4466], ["Al", "2b", "1/3", "2/3", 0.5644], ["Al", "2b", "1/3", "2/3", 0.7271], ["Al", "6c", 0.1677, 0.8323, 0.8645], ["Al", "6c", 0.1693, 0.8307, 0.1463], ["O", "2a", 0, 0, 0.1048], ["O", "2a", 0, 0, 0.4027], ["O", "2b", "1/3", "2/3", 0.2005], ["O", "2b", "1/3", "2/3", 0.8097], ["O", "6c", 0.1547, 0.8453, 0.7026], ["O", "6c", 0.1556, 0.8444, 0.3067], ["O", "6c", 0.1811, 0.8189, 0.5059], ["O", "6c", 0.4965, 0.5035, 0.9047], ["O", "6c", 0.497, 0.503, 0.1064]], "relaxed_in": "r²SCAN", "starting_structure": "a calculated one from the Alexandria database"}, "values": {"largest_r_pm_per_V": 0.77, "largest_n3r_pm_per_V": 4.11, "largest_n3r_over_the_permittivity_along_the_field_pm_per_V": 0.28, "of_the_largest_r": {"light_polarised": "at θ = 24° from z, at any φ", "field": "at θ = 37° from z and at the light's φ plus 180°", "electrons_part_pm_per_V": 0.03, "ions_part_pm_per_V": 0.74, "clamped_permittivity_along_the_field": 15.0, "vibrations_that_give_most": [{"frequency_cm-1": 184, "part_pm_per_V": 0.94, "kinetic_energy": "62% on Al, 21% on O and 17% on Ca"}, {"frequency_cm-1": 114, "part_pm_per_V": -0.41, "kinetic_energy": "73% on Ca and 23% on Al"}, {"frequency_cm-1": 84, "part_pm_per_V": 0.24, "kinetic_energy": "88% on Ca"}]}, "of_the_largest_n3r_over_the_permittivity": {"light_polarised": "along c", "field": "along c", "refractive_index": 1.75, "r_pm_per_V": 0.76, "electrons_part_pm_per_V": 0.03, "ions_part_pm_per_V": 0.73, "clamped_permittivity_along_the_field": 14.6, "vibrations_that_give_most": [{"frequency_cm-1": 184, "part_pm_per_V": 1.34, "kinetic_energy": "62% on Al, 21% on O and 17% on Ca"}, {"frequency_cm-1": 114, "part_pm_per_V": -0.57, "kinetic_energy": "73% on Ca and 23% on Al"}]}, "r_pm_per_V": {"r33": 0.76, "r51": -0.62, "r13": -0.11}, "electrons_parts_pm_per_V": {"r33": 0.03, "r51": -0.04, "r13": -0.04}, "ions_parts_pm_per_V": {"r33": 0.73, "r51": -0.58, "r13": -0.07}, "refractive_indices_for_light_polarised": {"across c": 1.756, "along c": 1.75}}, "measured": ["Measured on CaAl12O19 (hexagonal, P63/mmc): refractive index 1.759 (at 589 nm, in the basal plane).", "Measured on CaAl12O19 (P63/mmc): refractive index 1.758 (single crystal, at 589 nm, along c, about 3 wt% Ti, Fe, Si, Mg oxide impurities).", "Measured on CaAl12O19 (hexagonal, P63/mmc): refractive index 1.757 (at 589 nm, in the basal plane).", "Measured on CaAl12O19 (hexagonal, P63/mmc): refractive index 1.75 (at 589 nm, along c).", "Measured on CaAl12O19 (hexagonal, P63/mmc): refractive index 1.75 (at 589 nm, along c, very little SiO2, TiO2 and Fe2O3 impurity)."], "ground_state": {"method": "r²SCAN", "program": "dft", "energy_above_hull_meV_per_atom": 2, "magnetic_order": "none"}, "notes_on_the_results": {"notes": ["The electrons' response keeps r²SCAN's own gap, which is about 5.4 eV on its k-mesh, though a mesh can miss the band edges. The cell is clamped, as above its acoustic resonances, so the part that a piezoelectric strain adds is left out.", "The product n³r is largest for about the same light and field as r."]}, "run_times": {"this_property": ["r²SCAN DFPT Raman tensors and χ⁽²⁾ with their ground state (64 atoms, 9 k-points, 16-point k-mesh for the density and further k-points of its own for the field's response): 3.9 min on 16 vCPUs (Intel Xeon).", "r²SCAN DFPT Γ-point phonons, permittivity and Born charges with their ground state (64 atoms, 32 k-points, further k-points of its own for the field's response): 2.3 min on 16 vCPUs (AMD EPYC).", "Together these used 1.7 vCPU-hours."]}}